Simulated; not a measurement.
{"formula": "KV2O4(IO3)3", "space_group": "Ima2", "property": "the gap in a hybrid whose exact exchange follows the crystal's screening at every distance", "method": {"name": "a range-separated dielectric-dependent hybrid, starting from the crystal as relaxed in r²SCAN", "program": "dft", "run_in": "DD-RSH-CAM with spin–orbit coupling", "in_general": "DD-RSH-CAM (Chen et al., 2018, Phys. Rev. Materials 2, 073803) has full exact exchange at short range, and at long range a share 1/ε∞, by r²SCAN. Elements beyond Ni bring spin–orbit coupling, except beside some lanthanides. Zero-point motion is omitted. On 37 semiconductors without O or Cu, at measured cells, its mean error was 0.16 eV, and plain HSE06's 0.22. Many oxides' gaps are 0.5 to 1 eV too wide. The DFT code gives the permittivity, the screening and the levels. Our own scripts fit the range, and find the band edges, taking levels between the k-mesh's points from a like hybrid of shorter range.", "caveats": ["Where a band edge is made of d levels whose shell isn't full, DD-RSH-CAM's gap can be far too wide: by 1 to 3 eV in the monoxides from MnO to NiO (Liu et al., 2020, J. Phys.: Condens. Matter 32, 015502). In our tests it is 0.7 eV too wide in TiO₂, whose shell is empty, and in LiCoO₂, whose cobalt has no moment, it is 6.5 eV where HSE06 gives 4.2."]}, "notes": ["The DFT code calculated the crystal as relaxed in r²SCAN, with no atom moved, and made its orbitals self-consistent in the dielectric-dependent hybrid DD-RSH-CAM. Here its share of exact exchange falls from 100% at short range to 21.4% at long range, and the rest is PBE's. The share is half way down when two electrons are 0.38 Å apart.", "Where a band edge is made of d levels whose shell isn't full, DD-RSH-CAM's gap can be far too wide: by 1 to 3 eV in the monoxides from MnO to NiO (Liu et al., 2020, J. Phys.: Condens. Matter 32, 015502). In our tests it is 0.7 eV too wide in TiO₂, whose shell is empty, and in LiCoO₂, whose cobalt has no moment, it is 6.5 eV where HSE06 gives 4.2."], "caution": "Some of these results are doubtful; see the notes after them.", "structure": {"cell": {"a": 13.806, "b": 10.267, "c": 8.093}, "sites": [["K", "4b", 0.25, 0.1064, 0.0047], ["V", "8c", 0.129, 0.017, 0.4594], ["I", "4b", 0.25, 0.7199, 0.2141], ["I", "8c", 0.0113, 0.2457, 0.2268], ["O", "4a", 0, 0, 0.5043], ["O", "4b", 0.25, 0.5191, 0.8795], ["O", "4b", 0.25, 0.6525, 0.4179], ["O", "8c", 0.0408, 0.1581, 0.9037], ["O", "8c", 0.1005, 0.11, 0.2551], ["O", "8c", 0.0973, 0.6597, 0.7982], ["O", "8c", 0.1496, 0.6175, 0.1309], ["O", "8c", 0.1531, 0.141, 0.5743]], "relaxed_in": "r²SCAN", "starting_structure": "a measured one from the Crystallography Open Database"}, "values": {"band_gap_by_DD-RSH-CAM_in_eV": 3.97, "excess_of_the_least_direct_gap_over_the_band_gap_by_DD-RSH-CAM_in_eV": 0.01, "electronic_permittivity_by_r²SCAN": 4.66, "inverse_range_of_the_screening_in_Å⁻¹": 1.27}, "notes_on_the_results": {"notes": ["The share at long range is the inverse of the electronic permittivity, which by perturbation theory in r²SCAN is 4.66, the mean of the principal values 3.97, 3.99 and 6.03. One share is a rough description of screening that differs so much by direction.", "The inverse range, μ = 1.27 Å⁻¹, is fitted to the screening, as calculated at 1288 wavevectors in the random-phase approximation on r²SCAN's bands.", "Band gap in DD-RSH-CAM, with spin–orbit coupling: 3.97 eV, indirect, from a point near k = (0.83, 0, 0) to the zone-boundary point k = (1, 0, 0). At their nearest, the two edges' k-points lie 0.08 Å⁻¹ apart. The least direct gap is 3.98 eV, at the zone-boundary point k = (1, 0, 0). Without the coupling the band gap is 3.98 eV. The change that the coupling makes was found on a coarser k-mesh. Here k is in the reciprocal axes of the conventional cell."]}, "run_times": {"this_calculation": ["r²SCAN DFPT permittivity and Born charges with their ground state (38 atoms, 32 k-points, further k-points of its own for the field's response): 68 s on 16 vCPUs (AMD EPYC).", "RPA@r²SCAN dielectric matrix at one q-point with its ground state (38 atoms, 1 k-point, 2,393 empty bands, 100 eV screening cutoff): 2.4 min on 16 vCPUs (AMD EPYC).", "DD-RSH-CAM single point (38 atoms, 3×3×3 k-mesh): 2.2 min on 32 vCPUs (AMD EPYC).", "DD-RSH-CAM single point (38 atoms, 2×2×2 k-mesh): 95 s on 16 vCPUs (AMD EPYC).", "DD-RSH-CAM's screened stand-in single point with band energies (38 atoms, 3×3×3 k-mesh, bands at 6 k-points): 4.8 min on 32 vCPUs (AMD EPYC).", "DD-RSH-CAM's screened stand-in single point with band energies (38 atoms, 2×2×2 k-mesh, bands at 2 k-points): 2.3 min on 16 vCPUs (AMD EPYC).", "r²SCAN+SOC single point with band energies (38 atoms, 16 k-points, with a search for the band edges over many further k-points): 83 s on 16 vCPUs (AMD EPYC).", "DD-RSH-CAM+SOC single point (38 atoms, 2×2×2 k-mesh): 22 min on 32 vCPUs (Intel Xeon).", "DD-RSH-CAM's screened stand-in+SOC single point with band energies (38 atoms, 2×2×2 k-mesh, bands at 1 k-point): 21 min on 32 vCPUs (AMD EPYC).", "Together these used 29 vCPU-hours."]}}